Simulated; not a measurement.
{"material": "CuGa₂ on AlN(0001)", "family": "contacts to nitride semiconductors", "design": {"semiconductor": "AlN", "face": "(0001)", "contact": "CuGa2"}, "name": "CuGa₂ on AlN(0001)", "semiconductor": "AlN", "semiconductor_face": "(0001)", "contact": "CuGa2", "contact_structure": "relaxed from COD 1524302", "contact_space_group": "P4/mmm", "spin": "none, so any magnetic order is left out", "terminating_element": null, "segregated_element": null, "method": "Periodic cells of alternating semiconductor and contact, each with two interfaces and its own orientation of the contact, which takes the strain. The learned potential PET-MAD chose each cell's endings and arrangement. Our DFT code then relaxed all but the semiconductor's middle in r²SCAN (PAW, 480 eV). A barrier joins r²SCAN's Fermi level to the bulk's HSE06 band edges through the electrostatic potential in that middle, with spin–orbit coupling in the valence edge. It is the named face's, and the interface energy is the mean of that face's and the opposite one's. The interface energy is against the bulk semiconductor and the strained contact, whose strain energy is the learned potential's, at the chemical potentials given, which are in the middle of any range that is left free, and against the pure element for any added atoms. That with no reservoir has each cell at the potentials that favour it least, of those that the two crystals allow. A relaxation has settled once its forces are under 0.12 eV/Å and the next step promises under 0.03 eV, or once they are under 0.35 eV/Å and two steps have gained under 0.03 eV.", "check_against_measurements": {"summary": "This method failed its comparison with measurements on such contacts. Against published electron barriers of 13 contacts on GaN and AlN, it was 1.16 eV off (root mean square), though studies of n-type and p-type layers differ by more than that among themselves. Within one study, the difference between two contacts was 1.00 eV off, which is worse than the 0.42 eV of predicting none. AlGaN₂, BN, most compounds and interface energies are unchecked. That comparison came before the search was made to favour stoichiometric faces, and a rerun of most of its cases was still worse than predicting none. The calculated gaps of GaN and AlN are 3.15 and 5.61 eV, against a measured 3.43 (Liu et al., MRS Proceedings) and 6.02 (Physical Review B 82, 075208, 2010). So these values are this method's, and aren't known to be a real contact's.", "properties": {}}, "notes": ["on this polar face the barrier is rough, as the potential's slope in the semiconductor's middle is followed in a straight line to the face", "every interface is clean and at 0 K; the search lets the outer 3 to 4 Å of each crystal mix, which for a reactive metal can take up most or all of the contact, as that may be only 11 Å thick", "the search is short and can miss the lowest arrangement, and the barriers have no image lowering or band bending", "the k-mesh is shifted to leave out the zone's centre, so states at a band's very edge aren't sampled; a negative barrier means that the Fermi level lies in the band, and its size is rough", "VASP supplied the band edges' small steps from the k-mesh to the true extrema, and the spin–orbit shift", "in choosing the cells, any more or less N than a stoichiometric face has was priced at whichever end of the semiconductor's range of chemical potentials favours it least", "the search could add or remove outer atoms, so the element that meets the contact needn't be the one that usually ends this face"], "electron_barrier_eV": 2.71, "hole_barrier_eV": 2.89, "hse06_band_gap_eV": 5.61, "interface_energy_J_per_m2": 1.38, "interface_energy_with_no_reservoir_J_per_m2": 1.39, "values_are": "means over the cells", "cells_without_a_result": 0, "barrier_standard_error_eV": 0.16, "barrier_standard_error_is": "from the 0.27 eV by which such a contact's cells usually scatter", "chemical_potentials_against_the_elements_eV": {"Al": -1.63, "N": -1.63, "Cu": -0.12, "Ga": -0.06}, "cells": [{"contact_face": "(001)", "contact_strains_percent": [-0.7, -4.5], "area_angstrom2": 75.2, "formula": "Al81Cu30Ga59N81", "electron_barrier_eV": 2.73, "hole_barrier_eV": 2.88, "interface_energy_J_per_m2": 1.37, "rough_electron_barrier_at_the_opposite_face_eV": 1.84, "k_mesh": [6, 2, 1], "largest_force_eV_per_angstrom": 0.015, "relaxation_settled": true, "thickest_mixed_layer_angstrom": 0.0, "contact_atoms": 89, "contact_atoms_over_3.6_angstrom_from_the_semiconductors": 70, "structure_from_the_learned_potential": {"lattice_angstrom": [[0.0, 5.38, 0.0], [-13.977, -2.69, 0.0], [-2.503, -1.114, 40.214]], "species": ["Cu", "Cu", "Cu", "Cu", "Cu", "Cu", "Cu", "Cu", "Cu", "Cu", "Ga", "Ga", "Ga", "Ga", "Ga", "Ga", "Ga", "Ga", "Ga", "N", "N", "N", "N", "N", "N", "N", "N", "N", "Al", "Al", "Al", "Al", "Al", "Al", "Al", "Al", "Al", "N", "N", "N", "N", "N", "N", "N", "N", "N", "Al", "Al", "Al", "Al", "Al", "Al", "Al", "Al", "Al", "N", "N", "N", "N", "N", "N", "N", "N", "N", "Al", "Al", "Al", "Al", "Al", "Al", "Al", "Al", "Al", "N", "N", "N", "N", "N", "N", "N", "N", "N", "Al", "Al", "Al", "Al", "Al", "Al", "Al", "Al", "Al", "N", "N", "N", "N", "N", "N", "N", "N", "N", "Al", "Al", "Al", "Al", "Al", "Al", "Al", "Al", "Al", "N", "N", "N", "N", "N", "N", "N", "N", "N", "Al", "Al", "Al", "Al", "Al", "Al", "Al", "Al", "Al", "N", "N", "N", "N", "N", "N", "N", "N", "N", "Al", "Al", "Al", "Al", "Al", "Al", "Al", "Al", "Al", "N", "N", "N", "N", "N", "N", "N", "N", "N", "Al", "Al", "Al", "Al", "Al", "Al", "Al", "Al", "Al", "N", "N", "N", "N", "N", "N", "N", "N", "N", "Al", "Al", "Al", "Al", "Al", "Al", "Al", "Al", "Al", "Ga", "Ga", "Ga", "Ga", "Ga", "Ga", "Ga", "Ga", "Ga", "Ga", "Cu", "Cu", "Cu", "Cu", "Cu", "Cu", "Cu", "Cu", "Cu", "Cu", "Ga", "Ga", "Ga", "Ga", "Ga", "Ga", "Ga", "Ga", "Ga", "Ga", "Ga", "Ga", "Ga", "Ga", "Ga", "Ga", "Ga", "Ga", "Ga", "Ga", "Cu", "Cu", "Cu", "Cu", "Cu", "Cu", "Cu", "Cu", "Cu", "Cu", "Ga", "Ga", "Ga", "Ga", "Ga", "Ga", "Ga", "Ga", "Ga", "Ga", "Ga", "Ga", "Ga", "Ga", "Ga", "Ga", "Ga", "Ga", "Ga", "Ga"], "cartesian_positions_angstrom": [[-1.044, 4.072, -13.992], [-6.63, 1.398, -13.984], [-9.432, 1.414, -13.982], [-12.239, 1.412, -13.986], [-12.24, -1.422, -13.981], [-9.434, -1.423, -13.98], [-3.86, 1.344, -13.982], [-6.615, 3.972, -13.975], [-3.818, 4.017, -13.976], [-1.07, 1.294, -13.975], [-10.856, 2.686, -12.289], [-7.91, 2.694, -12.284], [-13.807, 2.692, -12.281], [-4.924, 2.704, -12.263], [-2.832, 0.019, -12.253], [-1.838, 2.709, -12.217], [-5.976, 0.009, -12.191], [-12.545, -0.001, -12.149], [-9.233, -0.001, -12.139], [-10.868, 2.688, -10.303], [-13.95, 2.688, -10.3], [-7.786, 2.688, -10.3], [-4.697, 2.689, -10.292], [-3.066, -0.001, -10.287], [-1.591, 2.689, -10.27], [-6.179, -0.002, -10.254], [-12.44, -0.003, -10.232], [-9.307, -0.002, -10.225], [-3.137, 1.788, -9.67], [-1.53, 4.483, -9.667], [-4.626, 4.475, -9.668], [-0.03, 1.783, -9.664], [-6.232, 1.796, -9.664], [-12.415, 1.802, -9.657], [-9.323, 1.804, -9.655], [-7.742, -0.909, -9.657], [-10.874, -0.91, -9.654], [-3.117, 1.791, -7.793], [-1.544, 4.482, -7.792], [-4.648, 4.479, -7.792], [-0.009, 1.789, -7.79], [-12.419, 1.796, -7.785], [-6.22, 1.794, -7.789], [-7.757, -0.901, -7.786], [-9.32, 1.796, -7.784], [-10.872, -0.902, -7.784], [-1.56, 2.688, -7.17], [-6.204, -0.001, -7.169], [-12.429, -0.002, -7.169], [-9.315, -0.002, -7.168], [-3.1, -0.001, -7.168], [-4.664, 2.688, -7.165], [-13.976, -2.691, -7.16], [-7.766, 2.689, -7.156], [-10.87, 2.688, -7.154], [-12.426, -0.002, -5.285], [-9.317, -0.001, -5.284], [-10.871, 2.688, -5.276], [-6.21, -0.001, -5.285], [-7.765, 2.688, -5.277], [-3.104, -0.001, -5.284], [-4.66, 2.689, -5.283], [0.0, -0.001, -5.28], [-1.555, 2.689, -5.286], [-0.002, 1.793, -4.672], [-10.871, -0.896, -4.671], [-12.425, 1.791, -4.67], [-7.764, -0.896, -4.671], [-9.318, 1.791, -4.669], [-4.658, 4.482, -4.672], [-6.211, 1.792, -4.67], [-1.553, 4.481, -4.671], [-3.107, 1.792, -4.672], [0.0, 1.793, -2.781], [-10.871, -0.897, -2.781], [-12.424, 1.793, -2.781], [-7.765, -0.897, -2.781], [-9.318, 1.793, -2.781], [-4.659, 4.483, -2.781], [-6.212, 1.793, -2.781], [-1.553, 4.483, -2.781], [-3.106, 1.793, -2.781], [-12.424, 0.0, -2.193], [-9.318, 0.0, -2.193], [-10.871, 2.69, -2.193], [-6.212, 0.0, -2.193], [-7.765, 2.69, -2.193], [-3.106, 0.0, -2.193], [-4.659, 2.69, -2.193], [0.0, 0.0, -2.193], [-1.553, 2.69, -2.193], [-12.424, 0.0, -0.294], [-9.318, 0.0, -0.294], [-10.871, 2.69, -0.294], [-6.212, 0.0, -0.294], [-7.765, 2.69, -0.294], [-3.106, 0.0, -0.294], [-4.659, 2.69, -0.294], [0.0, 0.0, -0.294], [-1.553, 2.69, -0.294], [0.0, 1.793, 0.294], [-10.871, -0.897, 0.294], [-12.424, 1.793, 0.294], [-7.765, -0.897, 0.294], [-9.318, 1.793, 0.294], [-4.659, 4.483, 0.294], [-6.212, 1.793, 0.294], [-1.553, 4.483, 0.294], [-3.106, 1.793, 0.294], [0.0, 1.793, 2.193], [-10.871, -0.897, 2.193], [-12.424, 1.793, 2.193], [-7.765, -0.897, 2.193], [-9.318, 1.793, 2.193], [-4.659, 4.483, 2.193], [-6.212, 1.793, 2.193], [-1.553, 4.483, 2.193], [-3.106, 1.793, 2.193], [-12.424, 0.0, 2.781], [-9.318, 0.0, 2.781], [-10.871, 2.69, 2.781], [-6.212, 0.0, 2.781], [-7.765, 2.69, 2.781], [-3.106, 0.0, 2.781], [-4.659, 2.69, 2.781], [0.0, 0.0, 2.781], [-1.553, 2.69, 2.781], [-12.423, 0.0, 4.69], [-9.317, 0.0, 4.69], [-10.871, 2.69, 4.69], [-6.212, 0.001, 4.69], [-7.765, 2.69, 4.689], [-3.107, 0.0, 4.689], [-4.658, 2.69, 4.689], [-0.001, 0.0, 4.689], [-1.552, 2.69, 4.689], [0.001, 1.794, 5.263], [-10.87, -0.896, 5.263], [-12.425, 1.794, 5.263], [-7.765, -0.897, 5.262], [-9.318, 1.794, 5.263], [-4.66, 4.483, 5.263], [-6.211, 1.794, 5.263], [-1.554, 4.484, 5.263], [-3.105, 1.794, 5.263], [-6.21, 1.795, 7.179], [-4.661, -0.896, 7.178], [-9.319, 1.795, 7.179], [-3.102, 1.796, 7.178], [-1.557, 4.484, 7.178], [-13.971, -0.895, 7.178], [-12.427, 1.796, 7.179], [-10.867, -0.896, 7.178], [-7.765, -0.897, 7.178], [-9.316, 0.002, 7.739], [-12.418, 0.003, 7.741], [-6.214, 0.002, 7.738], [-3.11, 0.003, 7.74], [-0.006, 0.002, 7.742], [-1.547, 2.691, 7.742], [-4.655, 2.69, 7.742], [-10.874, 2.69, 7.742], [-7.765, 2.69, 7.742], [-12.405, -0.001, 9.66], [-9.309, -0.002, 9.66], [-6.219, -0.002, 9.66], [-3.125, -0.001, 9.659], [-1.534, 2.687, 9.661], [-0.021, -0.003, 9.661], [-4.647, 2.683, 9.663], [-10.884, 2.684, 9.664], [-7.766, 2.682, 9.665], [-7.764, -0.903, 10.238], [-4.672, 4.476, 10.238], [-10.858, -0.903, 10.239], [-1.574, 4.477, 10.245], [-13.957, -0.903, 10.247], [-12.443, 1.784, 10.258], [-3.089, 1.782, 10.261], [-9.326, 1.778, 10.262], [-6.206, 1.778, 10.264], [-7.741, 1.539, 12.785], [-4.996, 1.536, 12.788], [-10.488, 1.538, 12.79], [-2.212, 1.538, 12.794], [-13.278, 1.539, 12.797], [-13.37, -1.145, 12.806], [-2.125, 4.235, 12.809], [-10.554, -1.134, 12.822], [-4.942, 4.246, 12.823], [-7.748, -1.126, 12.828], [-0.765, 2.912, 14.524], [-0.757, 0.222, 14.526], [-11.929, 2.919, 14.53], [-3.568, 2.919, 14.529], [-6.358, 2.925, 14.54], [-9.138, 2.925, 14.54], [-11.937, 0.216, 14.543], [-3.56, 0.215, 14.546], [-9.142, 0.209, 14.564], [-6.354, 0.208, 14.565], [-2.172, 1.567, 16.197], [-4.963, 1.568, 16.202], [-7.749, 1.568, 16.207], [-10.535, 1.568, 16.202], [-13.326, 1.567, 16.197], [-2.144, 4.254, 16.203], [-4.945, 4.252, 16.222], [-7.75, -1.128, 16.232], [-10.555, -1.127, 16.223], [-13.356, -1.125, 16.204], [-2.15, 1.562, 18.707], [-4.947, 1.562, 18.709], [-7.746, 1.563, 18.712], [-10.542, 1.563, 18.71], [-13.332, 1.563, 18.707], [-2.148, 4.252, 18.71], [-4.945, 4.253, 18.72], [-7.747, -1.127, 18.728], [-10.545, -1.127, 18.723], [-13.336, -1.127, 18.712], [-3.548, 2.908, 20.395], [-6.348, 2.91, 20.396], [-9.149, 2.912, 20.401], [-11.942, 2.914, 20.403], [-0.755, 0.225, 20.399], [-3.548, 0.224, 20.396], [-6.348, 0.222, 20.398], [-9.15, 0.22, 20.402], [-11.943, 0.218, 20.402], [-0.756, 2.907, 20.398], [-2.15, 1.564, 22.092], [-4.942, 1.564, 22.075], [-7.74, 1.563, 22.065], [-10.541, 1.564, 22.065], [-13.339, 1.564, 22.061], [-2.158, 4.253, 22.059], [-4.956, 4.253, 22.065], [-7.754, -1.126, 22.082], [-10.548, -1.126, 22.102], [-13.338, -1.126, 22.105], [-2.138, 1.563, 24.591], [-4.914, 1.561, 24.56], [-7.7, 1.568, 24.538], [-10.512, 1.569, 24.534], [-13.337, 1.567, 24.529], [-2.183, 4.259, 24.529], [-4.988, 4.254, 24.543], [-7.771, -1.127, 24.572], [-10.549, -1.125, 24.607], [-13.334, -1.123, 24.613]]}, "structure_relaxed_in_r2scan": {"lattice_angstrom": [[0.0, 5.38, 0.0], [-13.977, -2.69, 0.0], [-2.492, -1.134, 40.215]], "species": ["Cu", "Cu", "Cu", "Cu", "Cu", "Cu", "Cu", "Cu", "Cu", "Cu", "Ga", "Ga", "Ga", "Ga", "Ga", "Ga", "Ga", "Ga", "Ga", "N", "N", "N", "N", "N", "N", "N", "N", "N", "Al", "Al", "Al", "Al", "Al", "Al", "Al", "Al", "Al", "N", "N", "N", "N", "N", "N", "N", "N", "N", "Al", "Al", "Al", "Al", "Al", "Al", "Al", "Al", "Al", "N", "N", "N", "N", "N", "N", "N", "N", "N", "Al", "Al", "Al", "Al", "Al", "Al", "Al", "Al", "Al", "N", "N", "N", "N", "N", "N", "N", "N", "N", "Al", "Al", "Al", "Al", "Al", "Al", "Al", "Al", "Al", "N", "N", "N", "N", "N", "N", "N", "N", "N", "Al", "Al", "Al", "Al", "Al", "Al", "Al", "Al", "Al", "N", "N", "N", "N", "N", "N", "N", "N", "N", "Al", "Al", "Al", "Al", "Al", "Al", "Al", "Al", "Al", "N", "N", "N", "N", "N", "N", "N", "N", "N", "Al", "Al", "Al", "Al", "Al", "Al", "Al", "Al", "Al", "N", "N", "N", "N", "N", "N", "N", "N", "N", "Al", "Al", "Al", "Al", "Al", "Al", "Al", "Al", "Al", "N", "N", "N", "N", "N", "N", "N", "N", "N", "Al", "Al", "Al", "Al", "Al", "Al", "Al", "Al", "Al", "Ga", "Ga", "Ga", "Ga", "Ga", "Ga", "Ga", "Ga", "Ga", "Ga", "Cu", "Cu", "Cu", "Cu", "Cu", "Cu", "Cu", "Cu", "Cu", "Cu", "Ga", "Ga", "Ga", "Ga", "Ga", "Ga", "Ga", "Ga", "Ga", "Ga", "Ga", "Ga", "Ga", "Ga", "Ga", "Ga", "Ga", "Ga", "Ga", "Ga", "Cu", "Cu", "Cu", "Cu", "Cu", "Cu", "Cu", "Cu", "Cu", "Cu", "Ga", "Ga", "Ga", "Ga", "Ga", "Ga", "Ga", "Ga", "Ga", "Ga", "Ga", "Ga", "Ga", "Ga", "Ga", "Ga", "Ga", "Ga", "Ga", "Ga"], "cartesian_positions_angstrom": [[-1.056, 4.085, -13.942], [-6.648, 1.404, -13.938], [-9.45, 1.42, -13.954], [-12.237, 1.417, -13.956], [-12.225, -1.384, -13.97], [-9.454, -1.386, -13.971], [-3.844, 1.37, -13.928], [-6.655, 4.014, -13.953], [-3.853, 4.048, -13.936], [-1.042, 1.333, -13.948], [-10.857, 2.703, -12.285], [-7.919, 2.71, -12.271], [-13.798, 2.703, -12.266], [-4.935, 2.708, -12.235], [-2.819, 0.009, -12.227], [-1.866, 2.699, -12.195], [-5.914, 0.007, -12.179], [-12.581, 0.004, -12.133], [-9.19, 0.003, -12.124], [-10.868, 2.689, -10.274], [-13.954, 2.687, -10.262], [-7.784, 2.688, -10.264], [-4.695, 2.687, -10.245], [-3.068, -0.003, -10.241], [-1.594, 2.687, -10.229], [-6.173, -0.002, -10.22], [-12.444, -0.001, -10.201], [-9.302, -0.0, -10.196], [-3.138, 1.785, -9.664], [-1.53, 4.48, -9.665], [-4.626, 4.474, -9.663], [-0.032, 1.781, -9.666], [-6.232, 1.793, -9.663], [-12.415, 1.803, -9.661], [-9.323, 1.805, -9.66], [-7.736, -0.908, -9.664], [-10.874, -0.908, -9.668], [-3.118, 1.79, -7.764], [-1.542, 4.482, -7.764], [-4.646, 4.479, -7.763], [-0.01, 1.79, -7.767], [-12.418, 1.797, -7.764], [-6.221, 1.793, -7.763], [-7.756, -0.9, -7.765], [-9.321, 1.798, -7.763], [-10.871, -0.9, -7.769], [-1.561, 2.688, -7.173], [-6.204, -0.002, -7.173], [-12.428, -0.001, -7.178], [-9.315, -0.001, -7.178], [-3.099, -0.002, -7.169], [-4.665, 2.688, -7.168], [-13.973, -2.69, -7.166], [-7.767, 2.69, -7.164], [-10.87, 2.691, -7.163], [-12.424, -0.0, -5.278], [-9.317, -0.0, -5.278], [-10.87, 2.69, -5.269], [-6.21, -0.001, -5.274], [-7.766, 2.69, -5.27], [-3.103, -0.001, -5.272], [-4.661, 2.689, -5.271], [0.001, -0.0, -5.271], [-1.555, 2.689, -5.274], [-0.001, 1.794, -4.679], [-10.871, -0.895, -4.679], [-12.423, 1.792, -4.678], [-7.764, -0.896, -4.679], [-9.318, 1.792, -4.677], [-4.658, 4.482, -4.678], [-6.212, 1.792, -4.677], [-1.552, 4.482, -4.678], [-3.107, 1.792, -4.678], [0.0, 1.793, -2.781], [-10.871, -0.897, -2.781], [-12.424, 1.793, -2.781], [-7.765, -0.897, -2.781], [-9.318, 1.793, -2.781], [-4.659, 4.483, -2.781], [-6.212, 1.793, -2.781], [-1.553, 4.483, -2.781], [-3.106, 1.793, -2.781], [-12.424, 0.0, -2.193], [-9.318, 0.0, -2.193], [-10.871, 2.69, -2.193], [-6.212, 0.0, -2.193], [-7.765, 2.69, -2.193], [-3.106, 0.0, -2.193], [-4.659, 2.69, -2.193], [0.0, 0.0, -2.193], [-1.553, 2.69, -2.193], [-12.424, 0.0, -0.294], [-9.318, 0.0, -0.294], [-10.871, 2.69, -0.294], [-6.212, 0.0, -0.294], [-7.765, 2.69, -0.294], [-3.106, 0.0, -0.294], [-4.659, 2.69, -0.294], [0.0, 0.0, -0.294], [-1.553, 2.69, -0.294], [0.0, 1.793, 0.294], [-10.871, -0.897, 0.294], [-12.424, 1.793, 0.294], [-7.765, -0.897, 0.294], [-9.318, 1.793, 0.294], [-4.659, 4.483, 0.294], [-6.212, 1.793, 0.294], [-1.553, 4.483, 0.294], [-3.106, 1.793, 0.294], [0.0, 1.793, 2.193], [-10.871, -0.897, 2.193], [-12.424, 1.793, 2.193], [-7.765, -0.897, 2.193], [-9.318, 1.793, 2.193], [-4.659, 4.483, 2.193], [-6.212, 1.793, 2.193], [-1.553, 4.483, 2.193], [-3.106, 1.793, 2.193], [-12.424, 0.0, 2.781], [-9.318, 0.0, 2.781], [-10.871, 2.69, 2.781], [-6.212, 0.0, 2.781], [-7.765, 2.69, 2.781], [-3.106, 0.0, 2.781], [-4.659, 2.69, 2.781], [0.0, 0.0, 2.781], [-1.553, 2.69, 2.781], [-12.422, -0.002, 4.676], [-9.317, -0.001, 4.677], [-10.871, 2.687, 4.677], [-6.213, -0.001, 4.677], [-7.765, 2.687, 4.678], [-3.108, -0.002, 4.676], [-4.66, 2.687, 4.677], [-0.001, -0.002, 4.676], [-1.553, 2.687, 4.676], [0.001, 1.791, 5.269], [-10.87, -0.899, 5.27], [-12.425, 1.792, 5.27], [-7.765, -0.9, 5.271], [-9.318, 1.792, 5.274], [-4.661, 4.48, 5.27], [-6.212, 1.791, 5.274], [-1.555, 4.481, 5.269], [-3.106, 1.792, 5.271], [-6.212, 1.79, 7.173], [-4.664, -0.902, 7.165], [-9.32, 1.79, 7.172], [-3.103, 1.79, 7.167], [-1.56, 4.479, 7.163], [-13.972, -0.9, 7.163], [-12.429, 1.79, 7.166], [-10.867, -0.902, 7.165], [-7.765, -0.903, 7.167], [-9.316, -0.005, 7.762], [-12.418, -0.005, 7.758], [-6.215, -0.005, 7.762], [-3.114, -0.005, 7.758], [-0.009, -0.004, 7.757], [-1.546, 2.686, 7.758], [-4.655, 2.685, 7.764], [-10.877, 2.685, 7.763], [-7.766, 2.684, 7.768], [-12.405, -0.01, 9.653], [-9.311, -0.012, 9.658], [-6.22, -0.012, 9.659], [-3.126, -0.01, 9.654], [-1.531, 2.68, 9.655], [-0.025, -0.009, 9.654], [-4.645, 2.678, 9.666], [-10.89, 2.678, 9.665], [-7.768, 2.676, 9.674], [-7.766, -0.907, 10.278], [-4.673, 4.472, 10.274], [-10.858, -0.909, 10.273], [-1.579, 4.468, 10.269], [-13.953, -0.912, 10.269], [-12.453, 1.772, 10.276], [-3.082, 1.772, 10.276], [-9.334, 1.766, 10.287], [-6.203, 1.766, 10.287], [-7.74, 1.555, 12.789], [-5.012, 1.562, 12.79], [-10.471, 1.561, 12.792], [-2.239, 1.571, 12.798], [-13.25, 1.57, 12.799], [-13.402, -1.113, 12.817], [-2.092, 4.266, 12.819], [-10.575, -1.114, 12.841], [-4.92, 4.266, 12.844], [-7.747, -1.116, 12.855], [-0.773, 2.93, 14.588], [-0.74, 0.235, 14.591], [-11.922, 2.934, 14.602], [-3.568, 2.939, 14.602], [-6.354, 2.942, 14.621], [-9.137, 2.94, 14.621], [-11.948, 0.227, 14.594], [-3.54, 0.224, 14.599], [-9.145, 0.219, 14.609], [-6.341, 0.218, 14.611], [-2.165, 1.582, 16.258], [-4.953, 1.578, 16.265], [-7.744, 1.577, 16.269], [-10.534, 1.578, 16.265], [-13.321, 1.58, 16.262], [-2.137, 4.272, 16.27], [-4.939, 4.274, 16.285], [-7.746, -1.103, 16.289], [-10.553, -1.102, 16.279], [-13.352, -1.104, 16.265], [-2.161, 1.572, 18.743], [-4.951, 1.573, 18.753], [-7.74, 1.572, 18.756], [-10.53, 1.571, 18.75], [-13.324, 1.57, 18.745], [-2.145, 4.261, 18.748], [-4.944, 4.263, 18.759], [-7.743, -1.116, 18.762], [-10.543, -1.117, 18.753], [-13.342, -1.118, 18.744], [-3.549, 2.915, 20.439], [-6.344, 2.918, 20.444], [-9.141, 2.922, 20.442], [-11.936, 2.923, 20.435], [-0.756, 0.233, 20.432], [-3.548, 0.23, 20.437], [-6.344, 0.227, 20.443], [-9.142, 0.224, 20.442], [-11.936, 0.222, 20.436], [-0.756, 2.912, 20.434], [-2.144, 1.573, 22.126], [-4.934, 1.573, 22.122], [-7.731, 1.573, 22.116], [-10.532, 1.573, 22.107], [-13.334, 1.572, 22.097], [-2.159, 4.262, 22.104], [-4.959, 4.261, 22.116], [-7.756, -1.118, 22.125], [-10.549, -1.118, 22.13], [-13.336, -1.118, 22.127], [-2.142, 1.573, 24.615], [-4.923, 1.574, 24.607], [-7.713, 1.573, 24.597], [-10.518, 1.571, 24.581], [-13.332, 1.569, 24.566], [-2.17, 4.263, 24.58], [-4.97, 4.267, 24.599], [-7.761, -1.112, 24.612], [-10.546, -1.114, 24.622], [-13.333, -1.115, 24.621]]}}, {"contact_face": "(001)", "contact_strains_percent": [-3.5, -4.5], "area_angstrom2": 58.5, "formula": "Al63Cu24Ga47N63", "electron_barrier_eV": 2.67, "hole_barrier_eV": 2.93, "interface_energy_J_per_m2": 1.38, "rough_electron_barrier_at_the_opposite_face_eV": 1.78, "k_mesh": [6, 4, 1], "largest_force_eV_per_angstrom": 0.019, "relaxation_settled": true, "thickest_mixed_layer_angstrom": 0.0, "contact_atoms": 71, "contact_atoms_over_3.6_angstrom_from_the_semiconductors": 56, "structure_from_the_learned_potential": {"lattice_angstrom": [[0.0, 5.38, 0.0], [-10.871, -2.69, 0.0], [3.274, -1.111, 40.38]], "species": ["Cu", "Cu", "Cu", "Cu", "Cu", "Cu", "Cu", "Cu", "Ga", "Ga", "Ga", "Ga", "Ga", "Ga", "Ga", "N", "N", "N", "N", "N", "N", "N", "Al", "Al", "Al", "Al", "Al", "Al", "Al", "N", "N", "N", "N", "N", "N", "N", "Al", "Al", "Al", "Al", "Al", "Al", "Al", "N", "N", "N", "N", "N", "N", "N", "Al", "Al", "Al", "Al", "Al", "Al", "Al", "N", "N", "N", "N", "N", "N", "N", "Al", "Al", "Al", "Al", "Al", "Al", "Al", "N", "N", "N", "N", "N", "N", "N", "Al", "Al", "Al", "Al", "Al", "Al", "Al", "N", "N", "N", "N", "N", "N", "N", "Al", "Al", "Al", "Al", "Al", "Al", "Al", "N", "N", "N", "N", "N", "N", "N", "Al", "Al", "Al", "Al", "Al", "Al", "Al", "N", "N", "N", "N", "N", "N", "N", "Al", "Al", "Al", "Al", "Al", "Al", "Al", "N", "N", "N", "N", "N", "N", "N", "Al", "Al", "Al", "Al", "Al", "Al", "Al", "Ga", "Ga", "Ga", "Ga", "Ga", "Ga", "Ga", "Ga", "Cu", "Cu", "Cu", "Cu", "Cu", "Cu", "Cu", "Cu", "Ga", "Ga", "Ga", "Ga", "Ga", "Ga", "Ga", "Ga", "Ga", "Ga", "Ga", "Ga", "Ga", "Ga", "Ga", "Ga", "Cu", "Cu", "Cu", "Cu", "Cu", "Cu", "Cu", "Cu", "Ga", "Ga", "Ga", "Ga", "Ga", "Ga", "Ga", "Ga", "Ga", "Ga", "Ga", "Ga", "Ga", "Ga", "Ga", "Ga"], "cartesian_positions_angstrom": [[-3.657, 1.374, -14.0], [-0.924, 4.051, -14.002], [-9.086, 1.407, -13.995], [-6.37, 1.412, -13.991], [-9.094, -1.42, -13.987], [-6.364, -1.422, -13.985], [-3.634, 3.993, -13.986], [-0.951, 1.314, -13.987], [-7.752, 2.687, -12.28], [-4.823, 2.692, -12.273], [-10.688, 2.692, -12.268], [-1.833, 2.709, -12.24], [-2.834, 0.016, -12.226], [-9.48, 0.002, -12.164], [-6.101, 0.001, -12.152], [-7.762, 2.687, -10.301], [-4.682, 2.688, -10.296], [-10.844, 2.687, -10.293], [-1.589, 2.689, -10.28], [-3.072, -0.001, -10.274], [-9.338, -0.002, -10.242], [-6.198, -0.002, -10.236], [-4.633, -0.906, -9.664], [-1.529, 4.478, -9.664], [-3.128, 1.791, -9.664], [-0.029, 1.784, -9.665], [-7.769, -0.907, -9.663], [-9.308, 1.8, -9.656], [-6.218, 1.802, -9.654], [-4.651, -0.9, -7.79], [-1.544, 4.481, -7.79], [-3.114, 1.792, -7.79], [-7.766, -0.901, -7.79], [-0.009, 1.79, -7.791], [-9.314, 1.794, -7.785], [-6.215, 1.796, -7.784], [-9.322, -0.002, -7.169], [-6.21, -0.002, -7.17], [-3.101, -0.002, -7.167], [-1.558, 2.688, -7.166], [-10.869, 2.689, -7.161], [-4.66, 2.689, -7.16], [-7.765, 2.69, -7.156], [-9.319, -0.002, -5.286], [-6.211, -0.002, -5.286], [-7.765, 2.689, -5.278], [-3.105, -0.001, -5.284], [-4.659, 2.689, -5.28], [0.0, -0.001, -5.28], [-1.554, 2.688, -5.283], [-0.001, 1.793, -4.671], [-7.765, -0.896, -4.671], [-9.318, 1.791, -4.67], [-4.658, -0.897, -4.671], [-6.212, 1.791, -4.67], [-1.553, 4.482, -4.671], [-3.106, 1.792, -4.67], [0.0, 1.793, -2.781], [-7.765, -0.897, -2.781], [-9.318, 1.793, -2.781], [-4.659, -0.897, -2.781], [-6.212, 1.793, -2.781], [-1.553, 4.483, -2.781], [-3.106, 1.793, -2.781], [-9.318, 0.0, -2.193], [-6.212, 0.0, -2.193], [-7.765, 2.69, -2.193], [-3.106, 0.0, -2.193], [-4.659, 2.69, -2.193], [0.0, 0.0, -2.193], [-1.553, 2.69, -2.193], [-9.318, 0.0, -0.294], [-6.212, 0.0, -0.294], [-7.765, 2.69, -0.294], [-3.106, 0.0, -0.294], [-4.659, 2.69, -0.294], [0.0, 0.0, -0.294], [-1.553, 2.69, -0.294], [0.0, 1.793, 0.294], [-7.765, -0.897, 0.294], [-9.318, 1.793, 0.294], [-4.659, -0.897, 0.294], [-6.212, 1.793, 0.294], [-1.553, 4.483, 0.294], [-3.106, 1.793, 0.294], [0.0, 1.793, 2.193], [-7.765, -0.897, 2.193], [-9.318, 1.793, 2.193], [-4.659, -0.897, 2.193], [-6.212, 1.793, 2.193], [-1.553, 4.483, 2.193], [-3.106, 1.793, 2.193], [-9.318, 0.0, 2.781], [-6.212, 0.0, 2.781], [-7.765, 2.69, 2.781], [-3.106, 0.0, 2.781], [-4.659, 2.69, 2.781], [0.0, 0.0, 2.781], [-1.553, 2.69, 2.781], [-9.317, 0.0, 4.69], [-6.211, 0.0, 4.69], [-7.765, 2.69, 4.69], [-3.106, 0.001, 4.69], [-4.659, 2.69, 4.69], [-0.0, 0.0, 4.69], [-1.552, 2.69, 4.689], [0.001, 1.794, 5.262], [-7.764, -0.896, 5.263], [-9.318, 1.794, 5.263], [-4.658, -0.897, 5.262], [-6.213, 1.794, 5.263], [-1.553, 4.483, 5.262], [-3.106, 1.794, 5.262], [-1.554, 4.483, 7.178], [-4.658, -0.897, 7.178], [-3.106, 1.796, 7.179], [-10.868, -0.894, 7.178], [-6.214, 1.795, 7.179], [-7.761, -0.896, 7.179], [-9.32, 1.794, 7.179], [-3.106, 0.002, 7.736], [-6.209, 0.003, 7.74], [-0.002, 0.003, 7.739], [-4.66, 2.69, 7.742], [-1.55, 2.69, 7.741], [-7.768, 2.691, 7.742], [-9.314, 0.001, 7.742], [-3.106, -0.003, 9.657], [-0.013, -0.002, 9.658], [-6.199, -0.002, 9.66], [-1.547, 2.684, 9.663], [-4.665, 2.683, 9.665], [-9.305, -0.004, 9.663], [-7.779, 2.686, 9.664], [-1.56, 4.477, 10.236], [-4.652, -0.902, 10.237], [-9.333, 1.786, 10.245], [-7.751, -0.903, 10.247], [-6.223, 1.781, 10.26], [-10.861, -0.909, 10.261], [-3.106, 1.778, 10.258], [-1.763, 1.54, 12.788], [-4.429, 1.541, 12.79], [-9.94, -1.149, 12.801], [-7.124, 1.542, 12.803], [-7.207, -1.139, 12.817], [-9.861, 1.552, 12.817], [-1.731, 4.257, 12.829], [-4.467, 4.257, 12.829], [-0.392, 2.924, 14.561], [-5.809, 2.924, 14.562], [-8.541, 0.226, 14.562], [-3.099, 2.929, 14.568], [-8.531, 2.915, 14.563], [-5.818, 0.216, 14.582], [-0.383, 0.216, 14.582], [-3.1, 0.212, 14.595], [-7.192, -1.122, 16.272], [-9.906, -1.119, 16.265], [-1.746, 1.572, 16.267], [-4.456, 1.572, 16.267], [-7.167, 1.57, 16.264], [-9.882, 1.567, 16.272], [-1.736, 4.255, 16.285], [-4.466, 4.255, 16.285], [-7.172, -1.124, 18.783], [-9.89, -1.124, 18.779], [-1.738, 1.566, 18.78], [-4.454, 1.566, 18.78], [-7.17, 1.566, 18.778], [-9.889, 1.566, 18.782], [-1.737, 4.256, 18.79], [-4.455, 4.256, 18.791], [-8.532, 0.223, 20.493], [-0.382, 2.914, 20.494], [-3.099, 2.916, 20.498], [-5.814, 2.916, 20.496], [-8.532, 2.914, 20.493], [-0.382, 0.224, 20.495], [-3.099, 0.223, 20.498], [-5.815, 0.222, 20.496], [-7.17, -1.123, 22.21], [-9.887, -1.123, 22.194], [-1.738, 1.567, 22.192], [-4.458, 1.567, 22.19], [-7.178, 1.566, 22.19], [-9.898, 1.566, 22.196], [-1.744, 4.257, 22.217], [-4.457, 4.257, 22.225], [-7.149, -1.124, 24.709], [-9.854, -1.124, 24.677], [-1.709, 1.572, 24.666], [-4.454, 1.572, 24.661], [-7.198, 1.571, 24.666], [-9.921, 1.566, 24.683], [-1.755, 4.256, 24.721], [-4.452, 4.258, 24.736]]}, "structure_relaxed_in_r2scan": {"lattice_angstrom": [[0.0, 5.38, 0.0], [-10.871, -2.69, 0.0], [3.269, -1.135, 40.292]], "species": ["Cu", "Cu", "Cu", "Cu", "Cu", "Cu", "Cu", "Cu", "Ga", "Ga", "Ga", "Ga", "Ga", "Ga", "Ga", "N", "N", "N", "N", "N", "N", "N", "Al", "Al", "Al", "Al", "Al", "Al", "Al", "N", "N", "N", "N", "N", "N", "N", "Al", "Al", "Al", "Al", "Al", "Al", "Al", "N", "N", "N", "N", "N", "N", "N", "Al", "Al", "Al", "Al", "Al", "Al", "Al", "N", "N", "N", "N", "N", "N", "N", "Al", "Al", "Al", "Al", "Al", "Al", "Al", "N", "N", "N", "N", "N", "N", "N", "Al", "Al", "Al", "Al", "Al", "Al", "Al", "N", "N", "N", "N", "N", "N", "N", "Al", "Al", "Al", "Al", "Al", "Al", "Al", "N", "N", "N", "N", "N", "N", "N", "Al", "Al", "Al", "Al", "Al", "Al", "Al", "N", "N", "N", "N", "N", "N", "N", "Al", "Al", "Al", "Al", "Al", "Al", "Al", "N", "N", "N", "N", "N", "N", "N", "Al", "Al", "Al", "Al", "Al", "Al", "Al", "Ga", "Ga", "Ga", "Ga", "Ga", "Ga", "Ga", "Ga", "Cu", "Cu", "Cu", "Cu", "Cu", "Cu", "Cu", "Cu", "Ga", "Ga", "Ga", "Ga", "Ga", "Ga", "Ga", "Ga", "Ga", "Ga", "Ga", "Ga", "Ga", "Ga", "Ga", "Ga", "Cu", "Cu", "Cu", "Cu", "Cu", "Cu", "Cu", "Cu", "Ga", "Ga", "Ga", "Ga", "Ga", "Ga", "Ga", "Ga", "Ga", "Ga", "Ga", "Ga", "Ga", "Ga", "Ga", "Ga"], "cartesian_positions_angstrom": [[-3.647, 1.386, -13.943], [-0.934, 4.07, -13.942], [-9.078, 1.414, -13.948], [-6.371, 1.418, -13.948], [-9.066, -1.38, -13.958], [-6.374, -1.388, -13.958], [-3.657, 4.026, -13.948], [-0.919, 1.347, -13.945], [-7.746, 2.7, -12.272], [-4.827, 2.699, -12.257], [-10.668, 2.704, -12.25], [-1.863, 2.7, -12.222], [-2.779, 0.008, -12.213], [-9.529, 0.007, -12.144], [-6.068, 0.007, -12.128], [-7.762, 2.687, -10.267], [-4.682, 2.686, -10.256], [-10.844, 2.686, -10.252], [-1.591, 2.686, -10.242], [-3.068, -0.003, -10.24], [-9.342, -0.001, -10.206], [-6.196, -0.0, -10.198], [-4.629, -0.908, -9.669], [-1.528, 4.475, -9.666], [-3.129, 1.786, -9.666], [-0.032, 1.783, -9.666], [-7.77, -0.907, -9.673], [-9.307, 1.8, -9.657], [-6.22, 1.803, -9.655], [-4.65, -0.9, -7.768], [-1.543, 4.48, -7.765], [-3.116, 1.79, -7.764], [-7.767, -0.9, -7.771], [-0.012, 1.79, -7.766], [-9.313, 1.795, -7.76], [-6.216, 1.796, -7.759], [-9.322, -0.003, -7.178], [-6.21, -0.003, -7.179], [-3.1, -0.003, -7.172], [-1.56, 2.687, -7.171], [-10.868, 2.688, -7.167], [-4.661, 2.689, -7.166], [-7.765, 2.691, -7.163], [-9.319, -0.001, -5.277], [-6.212, -0.001, -5.278], [-7.765, 2.69, -5.269], [-3.105, -0.001, -5.274], [-4.66, 2.689, -5.271], [0.001, -0.001, -5.271], [-1.555, 2.689, -5.273], [-0.001, 1.793, -4.679], [-7.765, -0.896, -4.679], [-9.318, 1.792, -4.678], [-4.659, -0.897, -4.679], [-6.212, 1.792, -4.678], [-1.553, 4.482, -4.678], [-3.107, 1.792, -4.678], [0.0, 1.793, -2.781], [-7.765, -0.897, -2.781], [-9.318, 1.793, -2.781], [-4.659, -0.897, -2.781], [-6.212, 1.793, -2.781], [-1.553, 4.483, -2.781], [-3.106, 1.793, -2.781], [-9.318, 0.0, -2.193], [-6.212, 0.0, -2.193], [-7.765, 2.69, -2.193], [-3.106, 0.0, -2.193], [-4.659, 2.69, -2.193], [0.0, 0.0, -2.193], [-1.553, 2.69, -2.193], [-9.318, 0.0, -0.294], [-6.212, 0.0, -0.294], [-7.765, 2.69, -0.294], [-3.106, 0.0, -0.294], [-4.659, 2.69, -0.294], [0.0, 0.0, -0.294], [-1.553, 2.69, -0.294], [0.0, 1.793, 0.294], [-7.765, -0.897, 0.294], [-9.318, 1.793, 0.294], [-4.659, -0.897, 0.294], [-6.212, 1.793, 0.294], [-1.553, 4.483, 0.294], [-3.106, 1.793, 0.294], [0.0, 1.793, 2.193], [-7.765, -0.897, 2.193], [-9.318, 1.793, 2.193], [-4.659, -0.897, 2.193], [-6.212, 1.793, 2.193], [-1.553, 4.483, 2.193], [-3.106, 1.793, 2.193], [-9.318, 0.0, 2.781], [-6.212, 0.0, 2.781], [-7.765, 2.69, 2.781], [-3.106, 0.0, 2.781], [-4.659, 2.69, 2.781], [0.0, 0.0, 2.781], [-1.553, 2.69, 2.781], [-9.317, -0.002, 4.677], [-6.211, -0.001, 4.678], [-7.765, 2.688, 4.678], [-3.106, -0.001, 4.678], [-4.658, 2.688, 4.678], [-0.0, -0.001, 4.678], [-1.553, 2.688, 4.678], [0.0, 1.792, 5.273], [-7.764, -0.898, 5.271], [-9.318, 1.792, 5.271], [-4.658, -0.899, 5.272], [-6.212, 1.792, 5.273], [-1.553, 4.481, 5.272], [-3.106, 1.792, 5.275], [-1.554, 4.478, 7.168], [-4.656, -0.902, 7.168], [-3.105, 1.792, 7.174], [-10.868, -0.898, 7.171], [-6.213, 1.792, 7.171], [-7.76, -0.9, 7.168], [-9.321, 1.79, 7.167], [-3.105, -0.004, 7.763], [-6.206, -0.003, 7.762], [-0.004, -0.003, 7.761], [-4.661, 2.686, 7.77], [-1.55, 2.686, 7.77], [-7.77, 2.687, 7.762], [-9.312, -0.003, 7.763], [-3.105, -0.009, 9.658], [-0.013, -0.008, 9.656], [-6.198, -0.008, 9.657], [-1.545, 2.68, 9.677], [-4.666, 2.68, 9.675], [-9.3, -0.008, 9.663], [-7.781, 2.682, 9.661], [-1.56, 4.478, 10.278], [-4.651, -0.902, 10.278], [-9.336, 1.782, 10.274], [-7.744, -0.909, 10.276], [-6.231, 1.773, 10.284], [-10.851, -0.917, 10.285], [-3.106, 1.767, 10.293], [-1.765, 1.557, 12.8], [-4.425, 1.557, 12.799], [-9.952, -1.122, 12.805], [-7.113, 1.57, 12.804], [-7.223, -1.113, 12.823], [-9.846, 1.578, 12.824], [-1.725, 4.268, 12.848], [-4.476, 4.268, 12.847], [-0.389, 2.938, 14.62], [-5.807, 2.935, 14.621], [-8.552, 0.233, 14.606], [-3.099, 2.942, 14.633], [-8.515, 2.924, 14.608], [-5.832, 0.22, 14.613], [-0.365, 0.225, 14.615], [-3.099, 0.22, 14.623], [-7.196, -1.107, 16.312], [-9.905, -1.108, 16.306], [-1.743, 1.58, 16.303], [-4.456, 1.577, 16.301], [-7.164, 1.577, 16.303], [-9.874, 1.582, 16.311], [-1.729, 4.275, 16.317], [-4.467, 4.274, 16.316], [-7.18, -1.119, 18.786], [-9.9, -1.118, 18.788], [-1.741, 1.573, 18.788], [-4.453, 1.572, 18.788], [-7.166, 1.572, 18.788], [-9.881, 1.573, 18.791], [-1.733, 4.263, 18.792], [-4.456, 4.261, 18.789], [-8.531, 0.225, 20.489], [-0.382, 2.921, 20.491], [-3.098, 2.924, 20.489], [-5.814, 2.922, 20.49], [-8.531, 2.92, 20.493], [-0.377, 0.226, 20.494], [-3.095, 0.222, 20.49], [-5.814, 0.22, 20.486], [-7.168, -1.119, 22.192], [-9.884, -1.116, 22.183], [-1.733, 1.576, 22.177], [-4.456, 1.572, 22.168], [-7.177, 1.568, 22.177], [-9.897, 1.57, 22.184], [-1.744, 4.262, 22.195], [-4.457, 4.261, 22.197], [-7.152, -1.115, 24.671], [-9.865, -1.114, 24.655], [-1.72, 1.575, 24.641], [-4.457, 1.569, 24.626], [-7.191, 1.57, 24.645], [-9.914, 1.573, 24.657], [-1.752, 4.261, 24.676], [-4.451, 4.263, 24.684]]}}, {"contact_face": "(001)", "contact_strains_percent": [0.2, -6.5], "area_angstrom2": 66.8, "formula": "Al72Cu27Ga53N72", "electron_barrier_eV": 2.74, "hole_barrier_eV": 2.87, "interface_energy_J_per_m2": 1.39, "rough_electron_barrier_at_the_opposite_face_eV": 1.84, "k_mesh": [4, 4, 1], "largest_force_eV_per_angstrom": 0.07, "relaxation_settled": true, "thickest_mixed_layer_angstrom": 0.0, "contact_atoms": 80, "contact_atoms_over_3.6_angstrom_from_the_semiconductors": 63, "structure_from_the_learned_potential": {"lattice_angstrom": [[-6.212, 0.0, 0.0], [3.106, -10.759, 0.0], [0.797, -4.499, 40.34]], "species": ["Cu", "Cu", "Cu", "Cu", "Cu", "Cu", "Cu", "Cu", "Cu", "Ga", "Ga", "Ga", "Ga", "Ga", "Ga", "Ga", "Ga", "N", "N", "N", "N", "N", "N", "N", "N", "Al", "Al", "Al", "Al", "Al", "Al", "Al", "Al", "N", "N", "N", "N", "N", "N", "N", "N", "Al", "Al", "Al", "Al", "Al", "Al", "Al", "Al", "N", "N", "N", "N", "N", "N", "N", "N", "Al", "Al", "Al", "Al", "Al", "Al", "Al", "Al", "N", "N", "N", "N", "N", "N", "N", "N", "Al", "Al", "Al", "Al", "Al", "Al", "Al", "Al", "N", "N", "N", "N", "N", "N", "N", "N", "Al", "Al", "Al", "Al", "Al", "Al", "Al", "Al", "N", "N", "N", "N", "N", "N", "N", "N", "Al", "Al", "Al", "Al", "Al", "Al", "Al", "Al", "N", "N", "N", "N", "N", "N", "N", "N", "Al", "Al", "Al", "Al", "Al", "Al", "Al", "Al", "N", "N", "N", "N", "N", "N", "N", "N", "Al", "Al", "Al", "Al", "Al", "Al", "Al", "Al", "N", "N", "N", "N", "N", "N", "N", "N", "Al", "Al", "Al", "Al", "Al", "Al", "Al", "Al", "Ga", "Ga", "Ga", "Ga", "Ga", "Ga", "Ga", "Ga", "Ga", "Cu", "Cu", "Cu", "Cu", "Cu", "Cu", "Cu", "Cu", "Cu", "Ga", "Ga", "Ga", "Ga", "Ga", "Ga", "Ga", "Ga", "Ga", "Ga", "Ga", "Ga", "Ga", "Ga", "Ga", "Ga", "Ga", "Ga", "Cu", "Cu", "Cu", "Cu", "Cu", "Cu", "Cu", "Cu", "Cu", "Ga", "Ga", "Ga", "Ga", "Ga", "Ga", "Ga", "Ga", "Ga", "Ga", "Ga", "Ga", "Ga", "Ga", "Ga", "Ga", "Ga", "Ga"], "cartesian_positions_angstrom": [[-4.091, -6.402, -14.017], [-3.081, -2.802, -14.004], [1.15, -9.932, -13.986], [-2.773, -8.821, -13.985], [0.767, -4.004, -14.006], [-0.62, -1.607, -14.003], [-1.618, -5.119, -13.978], [-4.522, -0.467, -13.974], [-0.193, -7.509, -13.964], [1.586, -8.118, -12.284], [3.03, -10.681, -12.28], [0.078, -5.564, -12.264], [-4.775, -2.485, -12.258], [-1.462, -2.952, -12.229], [-3.233, -5.163, -12.205], [-3.055, -0.141, -12.164], [-1.598, -7.995, -12.151], [1.558, -8.081, -10.304], [3.097, -10.748, -10.301], [0.012, -5.411, -10.293], [-4.675, -2.661, -10.287], [-1.539, -2.726, -10.275], [-3.122, -5.353, -10.26], [-3.098, -0.019, -10.24], [-1.557, -8.062, -10.234], [0.015, -3.609, -9.672], [-1.535, -0.922, -9.667], [1.556, -6.291, -9.666], [-3.12, -3.564, -9.658], [-1.558, -6.255, -9.657], [0.011, -8.969, -9.66], [-3.116, -8.972, -9.657], [-4.676, -0.887, -9.655], [0.006, -3.595, -7.794], [-1.546, -0.904, -7.792], [1.554, -6.284, -7.791], [0.004, -8.966, -7.789], [-3.111, -3.579, -7.786], [-1.555, -6.27, -7.786], [-3.109, -8.969, -7.786], [-4.664, -0.893, -7.784], [-3.103, -0.004, -7.17], [-1.549, -2.696, -7.168], [-1.553, -8.068, -7.169], [-3.109, -5.376, -7.166], [0.003, -5.383, -7.164], [-4.662, -2.688, -7.162], [3.104, -10.759, -7.158], [1.554, -8.071, -7.158], [-1.553, -8.07, -5.285], [-3.107, -5.38, -5.284], [-4.66, -2.69, -5.281], [1.553, -8.07, -5.279], [0.001, -5.381, -5.282], [-1.552, -2.692, -5.284], [-3.105, -0.002, -5.286], [-0.001, -0.0, -5.278], [-3.106, -8.966, -4.67], [1.553, -6.276, -4.67], [0.0, -3.588, -4.67], [-0.001, -8.968, -4.672], [-1.554, -6.277, -4.672], [-3.106, -3.587, -4.672], [-4.658, -0.897, -4.671], [-1.553, -0.899, -4.671], [-3.106, -8.966, -2.781], [1.553, -6.276, -2.781], [0.0, -3.586, -2.781], [0.0, -8.966, -2.781], [-1.553, -6.276, -2.781], [-3.106, -3.586, -2.781], [-4.659, -0.897, -2.781], [-1.553, -0.897, -2.781], [-1.553, -8.069, -2.193], [-3.106, -5.38, -2.193], [-4.659, -2.69, -2.193], [1.553, -8.069, -2.193], [0.0, -5.38, -2.193], [-1.553, -2.69, -2.193], [-3.106, 0.0, -2.193], [0.0, 0.0, -2.193], [-1.553, -8.069, -0.294], [-3.106, -5.38, -0.294], [-4.659, -2.69, -0.294], [1.553, -8.069, -0.294], [0.0, -5.38, -0.294], [-1.553, -2.69, -0.294], [-3.106, 0.0, -0.294], [0.0, 0.0, -0.294], [-3.106, -8.966, 0.294], [1.553, -6.276, 0.294], [0.0, -3.586, 0.294], [0.0, -8.966, 0.294], [-1.553, -6.276, 0.294], [-3.106, -3.586, 0.294], [-4.659, -0.897, 0.294], [-1.553, -0.897, 0.294], [-3.106, -8.966, 2.193], [1.553, -6.276, 2.193], [0.0, -3.586, 2.193], [0.0, -8.966, 2.193], [-1.553, -6.276, 2.193], [-3.106, -3.586, 2.193], [-4.659, -0.897, 2.193], [-1.553, -0.897, 2.193], [-1.553, -8.069, 2.781], [-3.106, -5.38, 2.781], [-4.659, -2.69, 2.781], [1.553, -8.069, 2.781], [0.0, -5.38, 2.781], [-1.553, -2.69, 2.781], [-3.106, 0.0, 2.781], [0.0, 0.0, 2.781], [-1.553, -8.068, 4.69], [-3.106, -5.379, 4.69], [-4.659, -2.689, 4.69], [1.553, -8.07, 4.69], [0.0, -5.38, 4.689], [-1.553, -2.69, 4.69], [-3.106, 0.0, 4.69], [-0.0, 0.0, 4.69], [-3.105, -8.965, 5.262], [1.553, -6.277, 5.263], [-0.0, -3.588, 5.262], [0.0, -8.965, 5.263], [-1.553, -6.275, 5.263], [-3.106, -3.585, 5.263], [-4.659, -0.896, 5.262], [-1.553, -0.897, 5.262], [-3.104, -8.965, 7.178], [-4.658, -0.893, 7.177], [-1.552, -0.898, 7.179], [1.555, -6.278, 7.179], [0.001, -3.589, 7.178], [0.0, -8.964, 7.179], [-3.107, -3.581, 7.179], [-1.554, -6.272, 7.18], [-0.0, 0.001, 7.737], [-4.662, -2.686, 7.738], [-3.108, -5.374, 7.74], [-1.552, -8.064, 7.741], [1.555, -8.071, 7.74], [0.002, -10.757, 7.74], [0.003, -5.382, 7.744], [-1.55, -2.691, 7.742], [-3.104, -10.756, 9.659], [-4.665, -2.676, 9.658], [-3.112, -5.361, 9.66], [-1.551, -8.055, 9.662], [0.006, -10.755, 9.662], [1.563, -8.078, 9.662], [-1.543, -2.696, 9.664], [0.012, -5.391, 9.665], [-4.657, -0.886, 10.237], [-3.094, -8.967, 10.239], [-3.111, -3.567, 10.24], [1.567, -6.285, 10.249], [-1.554, -6.255, 10.253], [0.016, -3.593, 10.26], [0.011, -8.953, 10.258], [-1.537, -0.894, 10.258], [1.036, -10.258, 12.78], [-0.713, -1.844, 12.787], [-0.323, -7.907, 12.791], [0.659, -4.223, 12.802], [-1.709, -5.521, 12.802], [-4.167, -6.636, 12.817], [-3.111, -3.112, 12.816], [-2.787, -9.054, 12.826], [-4.509, -0.705, 12.826], [-1.248, -3.68, 14.543], [0.147, -6.071, 14.548], [-2.633, -1.296, 14.554], [-0.898, -9.676, 14.562], [-2.268, -7.285, 14.56], [-3.646, -4.883, 14.567], [1.538, -8.463, 14.571], [-5.024, -2.482, 14.581], [-0.187, -0.09, 14.586], [-4.176, -6.662, 16.26], [-1.746, -5.49, 16.25], [0.65, -4.274, 16.25], [-2.79, -9.057, 16.275], [-0.367, -7.878, 16.245], [-4.514, -0.699, 16.278], [1.005, -10.265, 16.248], [-3.13, -3.097, 16.265], [-0.729, -1.89, 16.247], [-4.148, -6.682, 18.764], [-1.732, -5.493, 18.76], [0.683, -4.292, 18.759], [-2.768, -9.08, 18.774], [-0.353, -7.887, 18.756], [-4.495, -0.717, 18.777], [1.026, -10.282, 18.757], [-3.113, -3.105, 18.771], [-0.699, -1.909, 18.758], [-2.255, -7.279, 20.47], [0.158, -6.084, 20.458], [-3.634, -4.885, 20.477], [-0.877, -9.68, 20.472], [1.538, -8.48, 20.457], [-2.605, -1.313, 20.476], [-0.186, -0.116, 20.467], [-1.224, -3.698, 20.47], [-5.015, -2.502, 20.479], [-4.15, -6.694, 22.149], [-1.742, -5.483, 22.185], [0.679, -4.3, 22.156], [-2.77, -9.085, 22.161], [-0.364, -7.871, 22.152], [-4.498, -0.714, 22.2], [1.017, -10.265, 22.153], [-3.12, -3.098, 22.215], [-0.706, -1.903, 22.155], [-4.136, -6.732, 24.622], [-1.757, -5.475, 24.684], [0.687, -4.331, 24.628], [-2.733, -9.115, 24.644], [-0.361, -7.862, 24.63], [-4.459, -0.731, 24.711], [1.031, -10.258, 24.626], [-3.117, -3.105, 24.735], [-0.69, -1.912, 24.626]]}, "structure_relaxed_in_r2scan": {"lattice_angstrom": [[-6.212, 0.0, 0.0], [3.106, -10.759, 0.0], [0.808, -4.478, 40.259]], "species": ["Cu", "Cu", "Cu", "Cu", "Cu", "Cu", "Cu", "Cu", "Cu", "Ga", "Ga", "Ga", "Ga", "Ga", "Ga", "Ga", "Ga", "N", "N", "N", "N", "N", "N", "N", "N", "Al", "Al", "Al", "Al", "Al", "Al", "Al", "Al", "N", "N", "N", "N", "N", "N", "N", "N", "Al", "Al", "Al", "Al", "Al", "Al", "Al", "Al", "N", "N", "N", "N", "N", "N", "N", "N", "Al", "Al", "Al", "Al", "Al", "Al", "Al", "Al", "N", "N", "N", "N", "N", "N", "N", "N", "Al", "Al", "Al", "Al", "Al", "Al", "Al", "Al", "N", "N", "N", "N", "N", "N", "N", "N", "Al", "Al", "Al", "Al", "Al", "Al", "Al", "Al", "N", "N", "N", "N", "N", "N", "N", "N", "Al", "Al", "Al", "Al", "Al", "Al", "Al", "Al", "N", "N", "N", "N", "N", "N", "N", "N", "Al", "Al", "Al", "Al", "Al", "Al", "Al", "Al", "N", "N", "N", "N", "N", "N", "N", "N", "Al", "Al", "Al", "Al", "Al", "Al", "Al", "Al", "N", "N", "N", "N", "N", "N", "N", "N", "Al", "Al", "Al", "Al", "Al", "Al", "Al", "Al", "Ga", "Ga", "Ga", "Ga", "Ga", "Ga", "Ga", "Ga", "Ga", "Cu", "Cu", "Cu", "Cu", "Cu", "Cu", "Cu", "Cu", "Cu", "Ga", "Ga", "Ga", "Ga", "Ga", "Ga", "Ga", "Ga", "Ga", "Ga", "Ga", "Ga", "Ga", "Ga", "Ga", "Ga", "Ga", "Ga", "Cu", "Cu", "Cu", "Cu", "Cu", "Cu", "Cu", "Cu", "Cu", "Ga", "Ga", "Ga", "Ga", "Ga", "Ga", "Ga", "Ga", "Ga", "Ga", "Ga", "Ga", "Ga", "Ga", "Ga", "Ga", "Ga", "Ga"], "cartesian_positions_angstrom": [[-4.092, -6.41, -13.934], [-3.092, -2.824, -13.933], [1.111, -9.936, -13.95], [-2.763, -8.827, -13.935], [0.73, -3.998, -13.901], [-0.662, -1.593, -13.932], [-1.633, -5.172, -13.931], [-4.533, -0.444, -13.916], [-0.199, -7.574, -13.931], [1.591, -8.144, -12.273], [3.022, -10.653, -12.262], [0.075, -5.626, -12.247], [-4.772, -2.436, -12.227], [-1.433, -3.006, -12.207], [-3.262, -5.083, -12.187], [-3.001, -0.225, -12.147], [-1.633, -7.922, -12.128], [1.558, -8.076, -10.272], [3.103, -10.743, -10.263], [0.013, -5.407, -10.256], [-4.671, -2.656, -10.242], [-1.533, -2.724, -10.235], [-3.125, -5.344, -10.224], [-3.092, -0.019, -10.21], [-1.562, -8.055, -10.2], [0.021, -3.608, -9.672], [-1.527, -0.92, -9.671], [1.558, -6.288, -9.671], [-3.115, -3.558, -9.658], [-1.56, -6.247, -9.663], [0.011, -8.967, -9.678], [-3.116, -8.967, -9.66], [-4.67, -0.88, -9.656], [0.008, -3.596, -7.768], [-1.544, -0.904, -7.769], [1.554, -6.284, -7.768], [0.002, -8.966, -7.775], [-3.11, -3.576, -7.76], [-1.556, -6.267, -7.764], [-3.11, -8.967, -7.763], [-4.664, -0.89, -7.76], [-3.101, -0.001, -7.179], [-1.547, -2.694, -7.173], [-1.553, -8.066, -7.18], [-3.11, -5.374, -7.173], [0.003, -5.383, -7.17], [-4.661, -2.684, -7.168], [3.104, -10.757, -7.164], [1.552, -8.07, -7.167], [-1.552, -8.068, -5.278], [-3.107, -5.377, -5.274], [-4.66, -2.687, -5.271], [1.552, -8.068, -5.271], [0.001, -5.38, -5.273], [-1.551, -2.69, -5.274], [-3.104, 0.001, -5.278], [-0.001, 0.002, -5.269], [-3.105, -8.964, -4.678], [1.553, -6.276, -4.678], [0.001, -3.587, -4.678], [-0.001, -8.966, -4.68], [-1.554, -6.276, -4.68], [-3.106, -3.585, -4.679], [-4.658, -0.895, -4.679], [-1.553, -0.897, -4.678], [-3.106, -8.966, -2.781], [1.553, -6.276, -2.781], [0.0, -3.586, -2.781], [0.0, -8.966, -2.781], [-1.553, -6.276, -2.781], [-3.106, -3.586, -2.781], [-4.659, -0.897, -2.781], [-1.553, -0.897, -2.781], [-1.553, -8.069, -2.193], [-3.106, -5.38, -2.193], [-4.659, -2.69, -2.193], [1.553, -8.069, -2.193], [0.0, -5.38, -2.193], [-1.553, -2.69, -2.193], [-3.106, 0.0, -2.193], [0.0, 0.0, -2.193], [-1.553, -8.069, -0.294], [-3.106, -5.38, -0.294], [-4.659, -2.69, -0.294], [1.553, -8.069, -0.294], [0.0, -5.38, -0.294], [-1.553, -2.69, -0.294], [-3.106, 0.0, -0.294], [0.0, 0.0, -0.294], [-3.106, -8.966, 0.294], [1.553, -6.276, 0.294], [0.0, -3.586, 0.294], [0.0, -8.966, 0.294], [-1.553, -6.276, 0.294], [-3.106, -3.586, 0.294], [-4.659, -0.897, 0.294], [-1.553, -0.897, 0.294], [-3.106, -8.966, 2.193], [1.553, -6.276, 2.193], [0.0, -3.586, 2.193], [0.0, -8.966, 2.193], [-1.553, -6.276, 2.193], [-3.106, -3.586, 2.193], [-4.659, -0.897, 2.193], [-1.553, -0.897, 2.193], [-1.553, -8.069, 2.781], [-3.106, -5.38, 2.781], [-4.659, -2.69, 2.781], [1.553, -8.069, 2.781], [0.0, -5.38, 2.781], [-1.553, -2.69, 2.781], [-3.106, 0.0, 2.781], [0.0, 0.0, 2.781], [-1.552, -8.068, 4.679], [-3.105, -5.378, 4.678], [-4.658, -2.688, 4.678], [1.554, -8.07, 4.679], [0.001, -5.379, 4.678], [-1.551, -2.689, 4.679], [-3.104, 0.001, 4.679], [0.001, 0.0, 4.679], [-3.104, -8.966, 5.272], [1.555, -6.277, 5.271], [0.001, -3.587, 5.273], [0.0, -8.966, 5.275], [-1.553, -6.275, 5.273], [-3.105, -3.585, 5.272], [-4.657, -0.896, 5.273], [-1.552, -0.897, 5.275], [-3.102, -8.967, 7.169], [-4.655, -0.894, 7.17], [-1.551, -0.898, 7.175], [1.557, -6.28, 7.168], [0.004, -3.59, 7.171], [-0.0, -8.966, 7.175], [-3.104, -3.582, 7.17], [-1.553, -6.274, 7.171], [0.003, 0.0, 7.764], [-4.658, -2.686, 7.762], [-3.107, -5.374, 7.762], [-1.553, -8.065, 7.768], [1.558, -8.073, 7.763], [0.004, -10.758, 7.772], [0.005, -5.384, 7.763], [-1.547, -2.693, 7.768], [-3.098, -10.758, 9.66], [-4.659, -2.677, 9.658], [-3.112, -5.361, 9.661], [-1.554, -8.053, 9.673], [0.009, -10.754, 9.68], [1.566, -8.079, 9.66], [-1.539, -2.698, 9.673], [0.014, -5.394, 9.662], [-4.658, -0.892, 10.278], [-3.099, -8.973, 10.277], [-3.109, -3.568, 10.276], [1.569, -6.289, 10.277], [-1.553, -6.249, 10.28], [0.025, -3.598, 10.287], [0.013, -8.946, 10.291], [-1.528, -0.895, 10.296], [1.033, -10.268, 12.781], [-0.722, -1.858, 12.78], [-0.335, -7.915, 12.793], [0.64, -4.237, 12.794], [-1.727, -5.53, 12.803], [-4.195, -6.645, 12.82], [-3.122, -3.128, 12.825], [-2.803, -9.064, 12.844], [-4.513, -0.722, 12.844], [-1.259, -3.689, 14.569], [0.135, -6.059, 14.561], [-2.644, -1.319, 14.591], [-0.911, -9.693, 14.594], [-2.269, -7.299, 14.581], [-3.632, -4.91, 14.578], [1.532, -8.45, 14.572], [-5.01, -2.513, 14.583], [-0.185, -0.102, 14.583], [-4.188, -6.67, 16.258], [-1.742, -5.512, 16.248], [0.646, -4.282, 16.244], [-2.802, -9.068, 16.261], [-0.362, -7.887, 16.23], [-4.515, -0.722, 16.267], [1.011, -10.264, 16.222], [-3.126, -3.127, 16.268], [-0.723, -1.893, 16.229], [-4.166, -6.676, 18.762], [-1.74, -5.495, 18.76], [0.663, -4.284, 18.758], [-2.778, -9.073, 18.764], [-0.357, -7.883, 18.754], [-4.502, -0.708, 18.766], [1.022, -10.271, 18.749], [-3.123, -3.103, 18.768], [-0.711, -1.899, 18.752], [-2.263, -7.282, 20.465], [0.155, -6.083, 20.453], [-3.635, -4.89, 20.463], [-0.885, -9.679, 20.466], [1.536, -8.477, 20.452], [-2.615, -1.305, 20.464], [-0.19, -0.109, 20.453], [-1.23, -3.692, 20.458], [-5.016, -2.499, 20.46], [-4.16, -6.689, 22.141], [-1.743, -5.486, 22.157], [0.672, -4.294, 22.137], [-2.778, -9.083, 22.149], [-0.368, -7.871, 22.139], [-4.501, -0.713, 22.172], [1.01, -10.259, 22.142], [-3.12, -3.101, 22.174], [-0.712, -1.893, 22.137], [-4.16, -6.72, 24.638], [-1.767, -5.469, 24.662], [0.668, -4.312, 24.622], [-2.755, -9.113, 24.647], [-0.37, -7.849, 24.637], [-4.46, -0.731, 24.681], [1.033, -10.244, 24.637], [-3.12, -3.103, 24.688], [-0.683, -1.892, 24.616]]}}], "run_times": ["structure search with the learned potential PET-MAD, 5 runs (100 to 251 atoms): 698 to 1,928 s each on 16 vCPUs (AMD EPYC, Intel Xeon).", "r²SCAN relaxation in our DFT code, 3 runs (197 to 251 atoms): 465 to 1,038 s each on 16 vCPUs (AMD EPYC).", "r²SCAN single point in our DFT code (251 atoms): 2,840 s on 16 vCPUs (AMD EPYC).", "r²SCAN single point in our DFT code, 2 runs (197 to 224 atoms): 409 to 474 s each on 16 vCPUs (AMD EPYC, Intel Xeon)."]}